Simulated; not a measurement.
{"formula": "Ca2MgWO6", "space_group": "P2_1/c", "property": "point defect", "of": {"defect": "interstitial H"}, "method": {"name": "r²SCAN supercell at one k-point, searched from several starting structures in PBEsol, corrected for its size, and set against HSE06's band edges", "program": "VASP 6.6.1, with our DFT code for the band edges and the permittivity, and pydefect 0.10.1 for the correction", "known_error": "This sort of defect wasn't checked systematically, but donors' levels deeper than 0.1 eV were 0.4 eV from measured ones on average, and anion vacancies' 0.6 eV; formation energies were 0.5 eV off for Schottky and Frenkel pairs, nearly all in halides, and a like calculation of neutral oxygen vacancies was 0.8 eV off."}, "notes": ["Charges from +1 to −1 were calculated, in a supercell of 80 atoms whose images lie 10.8 Å apart. There, at one mean-value k-point, away from Γ, VASP relaxed eleven defect structures with PBEsol, and then, with r²SCAN, the best at each charge that the defect held. A relaxation stops, often at its first step in the second functional, once it is predicted to gain under 4 meV more in the first or 8 meV in the second, and that gain is counted. One that runs out of steps may have up to 50 meV left. The size correction (after Kumagai and Oba) uses a static permittivity of 18 to 21 by axis.", "Only its likeliest places were calculated, so a lower one may have been missed. Only the nearest neighbours are listed, so longer bonds may be left out. In such a compound of W, HSE06's gap may be too wide as well as too narrow, and the levels' depths err with it. The edges' error also passes into the formation energies of charged states, and of those with a shallow or localised carrier.", "The remaining notes are on the crystal's structure and ground state.", "In a wide-gap oxide of Ti, V, Nb, Ta, Mo or W, the gap in r²SCAN is typically 0 to 15% below the measured edge of absorption, by our tests."], "structure": {"cell": {"a": 5.402, "b": 5.556, "c": 9.396, "beta": 124.95}, "sites": [["Ca", "4e", 0.2362, 0.0509, 0.7478], ["Mg", "2a", 0, 0, 0], ["W", "2d", 0.5, 0, 0.5], ["O", "4e", 0.17, 0.1953, 0.4563], ["O", "4e", 0.2589, 0.7162, 0.4509], ["O", "4e", 0.3483, 0.0276, 0.2595]], "relaxed_in": "r²SCAN", "starting_structure": "a measured one from the Crystallography Open Database"}, "values": {"host_band_gap_eV": 4.85, "stable_charges": [1, 0], "further_charges_may_be_stable": true, "transition_levels": [{"charges": "+1/0", "above_valence_band_eV": 3.81, "below_conduction_band_eV": 1.04, "kind": "electron localised at the defect"}], "formation_energy_with_fermi_level_at_valence_band_top_eV": {"+1": -2.0, "0": 1.81, "-1": 6.88}, "formation_energy_with_fermi_level_in_mid_gap_eV": 0.42, "growth_for_these_energies": {"favours_the_defect": "most", "chemical_potentials_from_elements_at_0_K_eV": {"H": -0.71}, "in_equilibrium_with": ["H₂ gas at 1000 K and 1 bar"]}, "unpaired_electrons": {"+1": 0, "0": 1}, "capture_of_a_carrier": {"charge_before": 0, "captures": "hole", "zero_phonon_line_eV": 3.81, "relaxation_energy_eV": 1.04, "mean_phonon_energy_meV": 81, "huang_rhys_factor": 12.9, "classical_barrier_to_nonradiative_capture_eV": 1.84, "emission_peak_if_radiative_eV": 2.77, "emission_width_at_300_K_eV": 0.71}}, "ground_state": {"method": "r²SCAN", "program": "our DFT code", "energy_above_hull_meV_per_atom": 0, "magnetic_order": "none"}, "notes_on_the_results": {"notes": ["Aligned by the mean electrostatic potential, HSE06's valence-band top lies 0.74 eV below r²SCAN's, and its conduction-band bottom 0.39 eV above r²SCAN's, whose gap is 3.72 eV with the supercell's settings. These values leave out spin–orbit coupling, which narrows the ground state's gap by 0.08 eV. Unless it is said below, a deep level stays put while those edges move, so its depth changes by that edge's shift.", "At the level (+1/0) the electron is localised on a single W (one with 6 O neighbours). Its energy is taken from the orbital that it fills, in the distorted cell with that orbital empty, since r²SCAN would spread it out, and moves with the conduction-band bottom from r²SCAN to HSE06. It isn't known whether the defect can turn negative, since no starting structure put a second electron into the first one's distortion.", "At a charge of +1, it has 1 O at 1.00 Å. At a charge of 0 the defect has the localised electron. 71% of its orbital is on one W, with 23% in all on three O nearby. The W's 6 bonds to O, of 1.83 to 2.19 Å, change by between −0.02 and +0.10 Å.", "At a charge of −1 it or the atoms near it can rearrange, but the best such structure that was found misses being stable by 0.22 eV where it comes nearest: it has 1 W at 1.67 Å, 2 O at 1.97 to 2.00 Å and 1 Ca at 2.07 Å.", "At a charge of 0 the defect can capture a hole from the valence-band top, which frees 3.81 eV. The atoms then move, by 2.0 amu^½ Å in mass-weighted distance, and give 1.04 eV to phonons, so the emission peaks at 2.77 eV. Of that relaxation, 0.36 eV is the correction for the cell's size, mostly for the ions' polarisation beyond it. The motion and its forces are only those within the cell. By the forces that set off that motion, the phonons' mean energy is 81 meV, and so the Huang–Rhys factor is 13. That makes the band 0.68 eV wide at half its height in the cold, and 0.71 eV at 300 K. The two states' parabolas cross 1.8 eV up, which is the classical barrier to capture without light. Any error in HSE06's gap passes into these energies. Stiff modes rule the phonons' mean energy, so the Huang–Rhys factor is a lower bound. The hole is taken from its band's edge, though by this method it first traps itself in this crystal, by 0.85 eV, which would lower the zero-phonon line by as much. In our tests in GaN, this method's emission peaks were 0.15 to 0.9 eV too low.", "By this method an electron also traps itself in the perfect crystal, by 0.54 eV, so no more than the rest of its depth binds it to the defect.", "H₂ is taken as no richer than at 1000 K and 1 bar, and all else is at 0 K. Steam and hydrogen's other gaseous compounds are counted only as solids at 0 K, so in a crystal that hydrogen reduces easily the true formation energy is higher. With the Fermi level less than 2.00 eV above the valence-band top its energy is below zero, so it would form until it had pushed the Fermi level back."]}, "run_times": {"this_property": ["Our DFT code, r²SCAN single point (20 atoms, 36 k-points): 10 s on 4 vCPUs (AMD EPYC).", "Our DFT code, HSE06 single point with band energies (20 atoms, 24 k-points, bands at 4 k-points): 66 s on 16 vCPUs (AMD EPYC).", "Our DFT code, r²SCAN single point with band energies (20 atoms, 90 k-points, bands at 4 k-points): 12 s on 4 vCPUs (AMD EPYC).", "Our DFT code, r²SCAN DFPT Γ-point phonons, permittivity and Born charges with their ground state (20 atoms, 36 k-points, further k-points of its own for the field's response): 56 s on 16 vCPUs (AMD EPYC).", "pydefect, finite-size charge corrections, 16 runs: 2 to 7 s each on 4 vCPUs, summing to 48 s.", "Its runs, timed or not, include those on the perfect crystal, and any on an element, but not those behind its hull of competing phases."]}}